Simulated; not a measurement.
{"formula": "Na2PbZnF8", "space_group": "Cmmm", "property": "Bader charges", "method": {"name": "r²SCAN, with Bader's analysis of the density", "program": "our DFT code", "known_error": "In our tests on over 100 crystals, our DFT code's and VASP's mean charges of an element differed by 0.01 e in the median, and by about 0.3 e at most, in perchlorates, where our DFT code's match a calculation with all the electrons."}, "notes": ["Sites are numbered by element in the order of the structure's list, and are given only where an element's atoms differ by 0.05 e or more.", "A Bader charge is not an oxidation state: in a salt it's usually smaller, and in an alloy it also counts how the atoms share the space.", "Our own script averages the atoms' charges, and gives any maximum of the density on a bond between two like atoms of a non-metal or metalloid to those atoms.", "The values leave out spin–orbit coupling.", "The remaining notes are on the crystal's structure and ground state.", "The gap of a halide in r²SCAN is typically 25 to 35% too narrow, by our tests."], "structure": {"cell": {"a": 6.877, "b": 7.287, "c": 6.754}, "sites": [["Na", "4k", 0, 0, 0.2683], ["Pb", "2b", 0.5, 0, 0], ["Zn", "2c", 0.5, 0, 0.5], ["F", "4g", 0.2016, 0, 0], ["F", "4h", 0.2304, 0, 0.5], ["F", "8n", 0, 0.315, 0.2373]], "relaxed_in": "r²SCAN", "starting_structure": "a calculated one from the Alexandria database"}, "values": {"mean_charges_e": {"Na": 0.91, "Pb": 2.5, "Zn": 1.5, "F": -0.73}, "charges_of_unlike_sites_e": {"F1": -0.7, "F2": -0.79, "F3": -0.71}, "mean_basin_volumes_Å3": {"Na": 8.0, "Pb": 13.1, "Zn": 9.8, "F": 16.3}}, "ground_state": {"method": "r²SCAN", "program": "our DFT code", "energy_above_hull_meV_per_atom": 48, "magnetic_order": "none"}, "run_times": {"this_property": ["Our DFT code, r²SCAN single point with Bader charges (12 atoms, 216 k-points): 16 s on 4 vCPUs (Intel Xeon)."]}}